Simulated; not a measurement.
{"formula": "C15H12N2O", "space_group": "P-1", "property": "orbital make-up of the electronic states", "method": {"name": "r²SCAN+rVV10, with Löwdin's projections of the states", "program": "our DFT code", "known_error": "In our tests on 61 crystals, our DFT code and VASP agreed within 0.05 eV on a centre and 1 point on a share nine times in ten, but another choice of orbitals often changes a share by 10 to 60% of itself, and typically moves a centre by 0.1 eV, or by 0.3 for an early metal's d and 0.7 for a metal's p."}, "notes": ["Our DFT code projects the states on free atoms' orbitals, made orthogonal by Löwdin's method, and our own script averages over energy, so counts and shares are approximate.", "A shell's centre is the mean energy of the middle 80% of its filled states, over all its element's atoms, and its marks are the means around their 10% and 90% points. Its count includes its share of the bonds, so a formally empty shell has one too.", "What a shell has below the lowest energy that is counted, as in the 2s bands of N, O and F, is left out, so its count can be short.", "Energies are from the valence-band top, and states are counted down to −12 eV. A shell may have gaps between its marks, so its centre is a mean and needn't be a level. Weight in a distant band can pull a mark far out, and the centre too.", "The shares of the highest filled and the lowest empty state are means over any states that are degenerate with them. Those within 0.3 eV can differ, since a flatter band nearby can outweigh that state.", "The rest of the states lies in shells that aren't named, such as most elements' outer s, or in no orbital, as between the atoms.", "The remaining notes are on the crystal's structure and ground state.", "In a crystal of molecules, the gap in r²SCAN+rVV10 was typically 35 to 45% narrower than by G₀W₀ in our tests."], "structure": {"cell": {"a": 5.172, "b": 9.121, "c": 12.584, "alpha": 74.31, "beta": 81.65, "gamma": 88.85}, "sites": [["C", "2i", 0.0171, 0.4958, 0.3274], ["C", "2i", 0.0389, 0.6884, 0.7749], ["C", "2i", 0.0999, 0.4304, 0.2391], ["C", "2i", 0.1457, 0.9342, 0.1806], ["C", "2i", 0.2041, 0.8673, 0.0933], ["C", "2i", 0.2035, 0.5596, 0.598], ["C", "2i", 0.2652, 0.7474, 0.6998], ["C", "2i", 0.3063, 0.9063, 0.2628], ["C", "2i", 0.3084, 0.1487, 0.4501], ["C", "2i", 0.3474, 0.6823, 0.6099], ["C", "2i", 0.3924, 0.0856, 0.3589], ["C", "2i", 0.4189, 0.7735, 0.0874], ["C", "2i", 0.4289, 0.2555, 0.8266], ["C", "2i", 0.4804, 0.7046, 0.9915], ["C", "2i", 0.4833, 0.1897, 0.7385], ["H", "2i", -0.0234, 0.7397, 0.8424], ["H", "2i", -0.0249, 1.004, 0.1871], ["H", "2i", 0.1289, 0.5902, 0.336], ["H", "2i", 0.0785, 0.8869, 0.029], ["H", "2i", 0.1345, 0.103, 0.5086], ["H", "2i", 0.2764, 0.474, 0.1822], ["H", "2i", 0.2708, 0.5096, 0.5302], ["H", "2i", 0.2644, 0.331, 0.8281], ["H", "2i", 0.316, 0.6354, 0.985], ["H", "2i", 0.3497, 0.3682, 0.9992], ["H", "2i", 0.3669, 0.2137, 0.671], ["H", "2i", 0.4814, 0.2072, 0.0877], ["O", "2i", 0.2395, 0.9711, 0.352], ["N", "2i", 0.4012, 0.8657, 0.7139], ["N", "2i", 0.4351, 0.262, 0.4648]], "relaxed_in": "r²SCAN+rVV10", "starting_structure": "a measured one from the Crystallography Open Database"}, "values": {"filled_shells": {"C 2p": {"electrons_per_atom": 2.8, "centre_eV": -4.64, "lower_mark_eV": -9.3, "upper_mark_eV": -0.6}, "H 1s": {"electrons_per_atom": 0.7, "centre_eV": -5.41, "lower_mark_eV": -9.8, "upper_mark_eV": -2.9}, "O 2p": {"electrons_per_atom": 4.1, "centre_eV": -4.89, "lower_mark_eV": -9.0, "upper_mark_eV": -1.3}, "N 2p": {"electrons_per_atom": 3.6, "centre_eV": -3.71, "lower_mark_eV": -9.4, "upper_mark_eV": -0.5}}, "shares_within_0.3_eV_of_the_valence_band_top_percent": {"C 2p": 76, "O 2p": 9, "N 2p": 9, "H 1s": 3, "the rest": 3}, "shares_within_0.3_eV_of_the_conduction_band_bottom_percent": {"C 2p": 54, "N 2p": 41, "O 2p": 2, "the rest": 3}, "shares_of_the_highest_filled_state_percent": {"C 2p": 82, "O 2p": 10, "H 1s": 3, "N 2p": 3, "the rest": 2}, "shares_of_the_lowest_empty_state_percent": {"C 2p": 53, "N 2p": 41, "O 2p": 2, "the rest": 4}}, "ground_state": {"method": "r²SCAN+rVV10", "program": "our DFT code", "energy_above_hull_meV_per_atom": 209, "magnetic_order": "none"}, "run_times": {"this_property": ["Our DFT code, r²SCAN+rVV10 single point with density of states (60 atoms, 45 k-points, 385-point k-mesh for the density of states): 2.0 min on 16 vCPUs (AMD EPYC)."]}}